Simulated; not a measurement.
{"formula": "Li5Ni3Mn2O10", "space_group": "P-1", "property": "band gap", "method": {"name": "HSE06, without phonons or spin–orbit coupling", "program": "dft", "known_error": "In our tests on 44 magnetic insulators of 3d metals, HSE06 missed the measured gap, mostly an edge of absorption, by 0.7 eV on average, and was usually too wide."}, "notes": ["Whether the gap is direct is judged in the zone of the magnetic cell, which is twice as large as the crystal's primitive cell and folds its bands.", "The remaining notes are on the crystal's structure and ground state.", "r²SCAN+U can choose the wrong magnetic order, or give one to a crystal that really has none."], "values": {"band_gap_eV": 1.65, "gap_type": "indirect, but nearly direct", "least_direct_gap_eV": 1.67, "sizes_of_the_largest_moments_within_atomic_spheres_μB": {"Mn": 2.62, "Ni": 1.65}}, "structure": {"cell": {"a": 5.008, "b": 5.02, "c": 7.561, "alpha": 109, "beta": 101.34, "gamma": 100.74}, "sites": [["Li", "1a", 0, 0, 0], ["Li", "2i", 0.1074, 0.2122, 0.7155], ["Li", "2i", 0.2834, 0.5941, 0.0959], ["Ni", "1f", 0.5, 0, 0.5], ["Ni", "2i", 0.1951, 0.3937, 0.3964], ["Mn", "2i", 0.3996, 0.8002, 0.8055], ["O", "2i", 0.0712, 0.6142, 0.8428], ["O", "2i", 0.1793, 0.8089, 0.5664], ["O", "2i", 0.2803, 0.0102, 0.2651], ["O", "2i", 0.3686, 0.1759, 0.9586], ["O", "2i", 0.4498, 0.4262, 0.6581]], "relaxed_in": "r²SCAN+U (U = 2.4 eV on Ni and 1.7 eV on Mn)", "starting_structure": "a calculated one from the Materials Project"}, "ground_state": {"method": "r²SCAN+U", "program": "dft", "energy_above_hull_meV_per_atom": 20, "band_gap_eV": 0.65, "magnetic_order": "antiferromagnetic"}, "run_times": {"this_property": ["HSE06 single point with band energies (40 atoms, 24 k-points, bands at 9 k-points, spin-polarised): 2.9 min on 16 vCPUs (AMD EPYC)."]}}